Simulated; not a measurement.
{"formula": "ZrTi5C6", "space_group": "C2/m", "property": "optical response and colour of a metal", "method": {"name": "r²SCAN", "program": "dft", "known_error": "In our tests on 21 metals, its reflectance near 633 nm missed the measured one by 4 percentage points in the median, but by 19 to 28 in copper, TiN and AuAl₂, and in an earlier test by 38 in VN."}, "notes": ["The spectrum is that of independent particles, without local fields or spin–orbit coupling. The free electrons' damping isn't calculated, but taken as 0.1 eV. The transitions between bands are smeared by 0.1 eV, and their lifetimes, which would smooth peaks and dips, are left out.", "A reflectance is a flat surface's at normal incidence, and the colour is that of its mirror reflection in daylight. They and ε are means over polarisations. The film is free-standing and has that mean ε, and the sunlight is AM1.5G. The sphere is far smaller than the wavelength, and a value for a range is a mean over photon energy.", "The lowest plasmon is taken as the first energy at which ε₁ rises through zero with an ε₂ under 2, or under 5 if that zero is sharp. The strongest peak of energy loss can lie far higher. Over 8 eV ε₁ often grazes zero, so the plasmon can be many eV wide, and another zero could have counted. Its energy hasn't been tested against measurement."], "values": {"unscreened_plasma_energy_of_free_electrons_eV": 3.65, "polarisation_of_plasmon_and_onset": "none, as they are those of the mean ε", "lowest_plasmon_eV": 11.27, "interband_onset_eV": null, "reflectance_percent": {"450 nm": 45, "550 nm": 46, "633 nm": 47, "650 nm": 47}, "permittivity_at_633_nm": {"ε1": 6.1, "ε2": 17}, "interband_ε2": {"0.5 eV": 34, "0.75 eV": 32, "1 eV": 26, "1.25 eV": 21, "1.5 eV": 19, "2 eV": 17, "3 eV": 16, "5 eV": 11}, "colour_CIELAB": {"L*": 73, "a*": 1, "b*": 0, "C*": 1}, "sunlight_absorbed_by_an_opaque_piece_percent": 49, "daylight_through_a_10_nm_film_percent": 27, "width_of_hyperbolic_range_eV": 0.0, "absorption_of_a_small_sphere_in_water_um2_per_um3": {"400 to 700 nm": 12, "700 to 1350 nm": 5.8}, "mean_interband_ε2_from_800_to_2500_nm": 26}, "structure": {"cell": {"a": 5.391, "b": 9.336, "c": 5.389, "beta": 109.48}, "sites": [["Zr", "2a", 0, 0, 0], ["Ti", "2d", 0, 0.5, 0.5], ["Ti", "4g", 0, 0.3334, 0], ["Ti", "4h", 0, 0.1674, 0.5], ["C", "4i", 0.2571, 0, 0.745], ["C", "8j", 0.2437, 0.329, 0.744]], "relaxed_in": "r²SCAN", "starting_structure": "a calculated one from the Alexandria database"}, "ground_state": {"method": "r²SCAN", "program": "dft", "energy_above_hull_meV_per_atom": 45, "magnetic_order": "none"}, "notes_on_the_results": {"notes": ["The mean ε₁ first rises through zero at 0.82 eV, but with an ε₂ of 33 that is too damped to count as a plasmon. The lowest zero that is sharp, or has little loss, is the plasmon at 11.27 eV.", "The mean ε₂ of the transitions between bands is already over 1 at 0.3 eV, the lowest energy that is looked at, so no onset is given. A clear window, in which it stays under 1 just above the plasmon, is looked for only where the plasmon lies under 5 eV.", "The absorption of a small sphere of it in water has no strong, clear peak between 0.5 and 5 eV, but rises to 41 μm² per μm³ by 5 eV. The sphere's plasmon needs ε₁ near −3.5 and a small ε₂.", "From 6.78 eV to 6.90 eV, ε₁ is negative for one polarisation and positive for another, and that is the widest of several such stretches. But to count as hyperbolic it has to be larger in size than ε₂ in both, and no such range is 0.05 eV wide. Within that stretch it comes nearest at 6.84 eV, where ε is −0.61 + 8.3i nearly perpendicular to the ab plane and 0.18 + 7.6i at 5° from a."]}, "run_times": {"this_property": ["r²SCAN single point with independent-particle optics (12 atoms, 8×8×8 k-mesh, 73 empty bands): 6.8 min on 16 vCPUs (AMD EPYC)."]}}